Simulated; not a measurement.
{"formula": "SrCa2AlO", "space_group": "P4/mmm", "property": "optical response and colour of a metal", "method": {"name": "r²SCAN", "program": "dft", "known_error": "In our tests on 21 metals, its reflectance near 633 nm missed the measured one by 4 percentage points in the median, but by 19 to 28 in copper, TiN and AuAl₂, and in an earlier test by 38 in VN."}, "notes": ["The spectrum is that of independent particles, without local fields or spin–orbit coupling. The free electrons' damping isn't calculated, but taken as 0.1 eV. The transitions between bands are smeared by 0.1 eV, and their lifetimes, which would smooth peaks and dips, are left out.", "A reflectance is a flat surface's at normal incidence, and the colour is that of its mirror reflection in daylight. They and ε are means over polarisations. The film is free-standing and has that mean ε, and the sunlight is AM1.5G. The sphere is far smaller than the wavelength, and a value for a range is a mean over photon energy.", "These are the figures of the magnetic order that is given, and can change much with that order. The plasma energy and colour can be far off if the moments are false.", "The lowest plasmon is taken as the first energy at which ε₁ rises through zero with an ε₂ under 2, or under 5 if that zero is sharp. The strongest peak of energy loss can lie far higher. Over 8 eV ε₁ often grazes zero, so the plasmon can be many eV wide, and another zero could have counted. Its energy hasn't been tested against measurement."], "caution": "The crystal's structure or ground state is in some doubt; see the notes after the results.", "structure": {"cell": {"a": 4.812, "c": 5.224}, "sites": [["Sr", "1a", 0, 0, 0], ["Ca", "2e", 0, 0.5, 0.5], ["Al", "1c", 0.5, 0.5, 0], ["O", "1b", 0, 0, 0.5]], "relaxed_in": "r²SCAN", "starting_structure": "a calculated one from the Alexandria database"}, "values": {"unscreened_plasma_energy_of_free_electrons_eV": 3.12, "least_unscreened_plasma_energy_over_polarisations_eV": 1.86, "polarisation_of_plasmon_and_onset": "across c", "lowest_plasmon_eV": 8.32, "interband_onset_eV": null, "reflectance_percent": {"450 nm": 38, "550 nm": 37, "633 nm": 33, "650 nm": 32}, "permittivity_at_633_nm": {"ε1": 6.6, "ε2": 9.3}, "interband_ε2": {"0.5 eV": 5.3, "0.75 eV": 3.1, "1 eV": 4.5, "1.25 eV": 4.3, "1.5 eV": 5.0, "2 eV": 9.4, "3 eV": 9.5, "5 eV": 3.5}, "colour_CIELAB": {"L*": 67, "a*": -3, "b*": -2, "C*": 4}, "sunlight_absorbed_by_an_opaque_piece_percent": 60, "daylight_through_a_10_nm_film_percent": 40, "width_of_hyperbolic_range_eV": 0.57, "absorption_of_a_small_sphere_in_water_um2_per_um3": {"400 to 700 nm": 18, "700 to 1350 nm": 13}, "mean_interband_ε2_from_800_to_2500_nm": 4.2}, "ground_state": {"method": "r²SCAN", "program": "dft", "energy_above_hull_meV_per_atom": 59, "magnetic_order": "antiferromagnetic", "kind_of_order_is_decided_in_this_method": false}, "notes_on_the_results": {"notes": ["The free electrons' plasma energy is 3.12 eV (3.6 across c and 1.9 along c). The plasmon is given for light polarised across c, where the crystal conducts best. That polarisation's ε₁ first rises through zero at 1.34 eV, but with an ε₂ of 3.1 that is too damped to count as a plasmon. With such a loss a zero counts only if its width is under a fifth of its energy, and this one's width is 0.35 eV. The lowest zero that is sharp, or has little loss, is the plasmon at 8.32 eV. By axis, the lowest plasmons are: none under 8 eV (a zero at 1.34 eV is too damped) across c and 0.54 eV along c.", "Up to 8 eV, the mean ε₂ of the transitions between bands has a local peak of 11 at 2.4 eV. For light polarised across c, the ε₂ of the transitions between bands is already over 1 at 0.3 eV, the lowest energy that is looked at, so no onset is given. A clear window, in which it stays under 1 just above the plasmon, is looked for only where the plasmon lies under 5 eV.", "At 633 nm, by axis, ε is 5.6 + 6.0i across c and 8.6 + 16i along c. Depending on the polarisation, it reflects 27% across c and 45% along c, a contrast of 17 points by the unrounded values.", "Between 0.5 and 5 eV, a small sphere of it in water absorbs with its most prominent peak at 1.18 eV, where its cross-section for each volume is 26 μm² per μm³ and ε is −3.0 + 3.4i for the polarisation that absorbs most. By 5 eV that cross-section has risen further, to 87. The sphere's plasmon needs ε₁ near −3.5 and a small ε₂.", "From 0.59 eV to 1.16 eV the crystal is hyperbolic: ε₁ is negative for one polarisation and positive for another, and in both larger in size than ε₂. The loss matters least at 0.69 eV, where ε is −24 + 7.9i across c and 7.2 + 2.3i along c. Its lower end is set by the positive ε₁, and just beyond it ε is 2.2 + 2.8i along c. Its upper end is set by the negative ε₁, and just beyond it ε is −3.3 + 3.4i across c.", "The remaining notes are on the crystal's structure and ground state.", "The magnetic order is undecided, since the lowest states are too close to rank with confidence. Only some starts reach its moments, and DFT often gives such a metal moments that the real one lacks, so this one's may not be real."]}, "run_times": {"this_property": ["r²SCAN single point with independent-particle optics (10 atoms, 384 k-points, 192-point k-mesh for the optics, 138 bands, k·p interpolation between the k-points, spin-polarised): 25 s on 16 vCPUs (AMD EPYC)."]}}